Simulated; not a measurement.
{"formula": "SbP2O6", "space_group": "Cmcm", "property": "relaxed structure and formation energy", "method": {"name": "r²SCAN", "program": "dft", "known_error": "On oxides and halides in our tests, it missed measured formation enthalpies by 0.07 eV per atom and volumes by 1% on average. Its competing phases and elements may have used any of our builds. Put on one zero, their energies agreed within 0.13 meV per atom in nine of ten, but about one magnetic run in fifty ended in another state."}, "notes": ["A learned potential took the relaxation's first steps, and DFT finished it. No distortion of lower symmetry was looked for, except any that an order of spins or orbitals brings, so the crystal may be unstable against one.", "The values with spin–orbit coupling rest on a further run, with no atom moved. All the others leave it out.", "The hull is built from a list of measured and predicted phases of these elements, in the same method. Most of those were relaxed by a learned potential and then loosely by DFT, which in a few left the potential's cell as it was.", "A label such as O1 counts that element's sites, in the structure's order.", "The formation energy is relative to rhombohedral Sb, black P (measured enthalpies usually start from red P or else from white P, which lies higher) and O₂ molecules.", "Our list of phases has no other structure of this formula, so none was compared."], "caution": "Some of these results are doubtful; see the notes after them.", "structure": {"cell": {"a": 11.105, "b": 8.945, "c": 5.031}, "sites": [["Sb", "4c", 0, 0.0867, 0.25], ["P", "8g", 0.1978, 0.413, 0.25], ["O", "8e", 0.3587, 0, 0], ["O", "8g", 0.1446, 0.2597, 0.25], ["O", "8g", 0.1689, 0.9242, 0.25]], "relaxed_in": "r²SCAN", "before_relaxation": {"source": "a calculated one from the Alexandria database", "space_group": "Cmcm", "cell": {"a": 11.137, "b": 9.071, "c": 5.081}, "sites": [["Sb", "4c", 0, 0.0866, 0.25], ["P", "8g", 0.1975, 0.413, 0.25], ["O", "8e", 0.359, 0, 0], ["O", "8g", 0.1425, 0.2616, 0.25], ["O", "8g", 0.1682, 0.9227, 0.25]]}}, "values": {"formation_energy_eV_per_atom": -1.942, "energy_above_hull_meV_per_atom": 95, "cohesive_energy_eV_per_atom": 4.87, "band_gap_eV": 0.0, "states_at_fermi_level_per_eV_per_atom": 0.05, "unenhanced_sommerfeld_coefficient_mJ_per_K2_per_mol_of_atoms": 0.12, "density_g_per_cm3": 3.72, "volume_Å3_per_atom": 13.88, "magnetic_order": "none", "formation_energy_with_spin_orbit_eV_per_atom": -1.938, "band_gap_with_spin_orbit_eV": 0.0, "states_at_fermi_level_with_spin_orbit_per_eV_per_atom": 0.05, "dimensions_of_bonding": 3, "is_polar": false, "nearest_neighbours_Å": {"P–O": 1.48, "Sb–O": 2.23}, "neighbours": {"Sb": "4 O (2 at 2.23 and 2 at 2.37 Å) and 2 Sb at 2.96 Å [SbO₄ square, angles 82 to 104°]", "P": "4 O (1 at 1.48, 1 at 1.49 and 2 at 1.61 Å)", "O1": "2 P at 1.61 Å (134° apart)", "O2": "1 P at 1.49 Å and 1 Sb at 2.23 Å (P–O–Sb 157°)", "O3": "1 P at 1.48 Å and 1 Sb at 2.37 Å (P–O–Sb 146°)"}, "lowest_mixture_of_other_formulas": [{"formula": "Sb2P4O13", "space_group": "C2/c", "share_of_atoms": 0.974, "formation_energy_eV_per_atom": -2.09, "structure_is_by_analogy": true}, {"formula": "P", "share_of_atoms": 0.017}, {"formula": "Sb", "share_of_atoms": 0.009}], "energy_above_that_mixture_meV_per_atom": 95}, "notes_on_the_results": {"notes": ["The states at the Fermi level are averaged over about 0.1 eV. Its bands overlap so little that this average may be what gives it most of them, so they and the Sommerfeld coefficient are only rough.", "Through its 4 O, Sb shares corners with 4 P. Through its 4 O, P shares corners with 2 Sb and 2 P (P–O–P 134°).", "No moments survive from a start with parallel spins.", "It has no gap, as the valence and conduction bands overlap, by at least 0.10 eV.", "With spin–orbit coupling it has no gap, as the valence and conduction bands overlap by at least 0.09 eV. Without it there is none, as they overlap by at least 0.10 eV. The two overlaps come from different k-points, so a change in them needn't all be the coupling's.", "Its bands, in r²SCAN, touch or overlap only slightly, and that functional can close a real gap."]}, "run_times": {"relaxation_and_ground_state": ["The learned potential PET-MAD, first guess at the structure, which DFT may not use (18 atoms): 11 s on 4 vCPUs (AMD EPYC).", "r²SCAN single point, 3 runs (18 atoms): from 8 s (80 k-points, light settings) to 14 s (48 k-points, spin-polarised) on 4 vCPUs (AMD EPYC), summing to 35 s.", "r²SCAN single point (18 atoms, 336 k-points): 7 s on 16 vCPUs (AMD EPYC).", "r²SCAN relaxation (18 atoms, 180 k-points, 9 steps): 12 s on 16 vCPUs (AMD EPYC).", "r²SCAN single point with band energies, 3 runs (18 atoms, 192 k-points): from 9 s (bands at 24 k-points) to 22 s (bands at 527 k-points) on 16 vCPUs (AMD EPYC), summing to 47 s.", "r²SCAN single point with density of states (18 atoms, 90 k-points, 720-point k-mesh for the density of states): 17 s on 16 vCPUs (AMD EPYC).", "r²SCAN+SOC single point with density of states (18 atoms, 90 k-points, 720-point k-mesh for the density of states): 42 s on 16 vCPUs (AMD EPYC).", "r²SCAN+SOC single point with band energies (18 atoms, 90 k-points, bands at 13 k-points): 15 s on 16 vCPUs (AMD EPYC).", "Together these used 40 vCPU-minutes."]}}